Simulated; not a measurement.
{"material": "Cmcm CaAg(010) on Pmmn Cu₃Sn(100)", "family": "joints between two conductors", "design": {"substrate": "Cu3Sn", "film": "CaAg", "fit": 1}, "method": "One abrupt interface between two stoichiometric slabs in vacuum, at 0 K, with the film strained to the substrate. Indices are on the axes of each space group's standard setting. Each crystal was relaxed beforehand in r²SCAN+rVV10 in VASP. The learned potential PET-MAD ranked its faces and endings, and with D3 chose the arrangement, and but for magnetic metals and some other magnets set the film's thinning and inner displacements and each slab's far face, which DFT holds as they are. r²SCAN+rVV10 in our DFT code (PAW, 480 eV, dipole correction) relaxed up to 6 Å on each side of the interface, and the same atoms of each slab alone, for up to three pairs of endings. The values are those of the pair with the highest work of separation less the cost of its two cuts, which is the potential's less what the bare slabs gain in DFT.", "check_against_measurements": {"summary": "The works were compared with published values for 30 pairs. The 6 pairs of solid elements, whose values rest on estimated surface energies, were 0.27 J/m² off (root mean square), but the 24 of a metal on a carbide, nitride or boride, mostly measured as liquid drops and then raised by 28% (the median by which the solid metals' calculated surface energies exceed their liquids' measured surface tensions), were 1.3 J/m² too high on average, and their differences hardly beat predicting none (1.15 against 1.26 J/m²). The work functions of 41 faces, nearly all of elements, were 0.31 eV off, and 0.11 eV too low on average. Works between other compounds, and the distance, are unchecked. About a fifth of the library was added after this comparison: most of its magnets, ordered alloys and semimetals, every crystal of over 24 atoms, and those with Pr, Nd or a noble gas.", "properties": {"work of separation": {"bar": "missed, with an error in a change of 1.18 J/m², against a bar of 0.45 and 1.44 for predicting no change", "least_change_taken_as_resolved": "1.45 J/m²"}, "contact potential": {"bar": "missed, with an error in a change of 0.41 eV, against a bar of 0.30 and 0.82 for predicting no change", "least_change_taken_as_resolved": "0.45 eV"}}}, "warnings": ["Nothing tests how far the two crystals would react in time, or whether this interface could be grown. Other faces, endings or oxygen contents can give very different values."], "substrate": {"formula": "Cu3Sn", "space_group": "Pmmn", "lattice_lengths_A": [4.282, 5.459, 4.757], "face": "(100)", "cells_in_the_ending": 1, "outer_planes_before_relaxing": "Cu₃Sn, Cu₃Sn at 2.1 Å", "on_the_relaxed_bare_face": "each element's outermost atom lies at a depth of 0.0 Å for Sn and 0.3 Å for Cu", "bare_work_function_eV": 4.74}, "film": {"formula": "CaAg", "space_group": "Cmcm", "lattice_lengths_A": [3.979, 11.276, 4.695], "face": "(010)", "cells_in_the_ending": 1, "outer_planes_before_relaxing": "Ca, Ag at 0.8 Å, Ag at 2.4 Å", "on_the_relaxed_bare_face": "each element's outermost atom lies at a depth of 0.0 Å for Ca and 0.7 Å for Ag", "note": "The lattice lengths are the unstrained crystal's, and the bare levels the strained film's.", "bare_work_function_eV": 2.63}, "fit": "4 cells of CaAg(010) on 3 of Cu₃Sn(100), with [001] along [001], in 77.9 Å² and 120 atoms; the film is strained by +2.9% and +1.3% in the plane and −1.8% along its normal", "values": {"work_of_separation_J_per_m2": 1.66, "shortest_distance_across_A": 2.7, "contact_potential_eV": -2.11}, "standard_errors": {}, "definitions": {"work_of_separation_J_per_m2": "The energy to part the interface into two relaxed slabs, with the film still strained.", "shortest_distance_across_A": "The shortest distance between an atom of the substrate and one of the film.", "contact_potential_eV": "The film's work function less the substrate's, on the bare faces that join."}, "search": ["the learned potential PET-MAD, with D3's dispersion, relaxed 32 placings, and has a work of separation of 1.84 J/m² for this one", "Cu₃Sn ends, before relaxing and in one cell of its face, in Cu₃Sn, Cu₃Sn at 2.1 Å", "CaAg ends, before relaxing and in one cell of its face, in Ca, Ag at 0.8 Å, Ag at 2.4 Å"], "other_endings": [], "bonding": "shortest distance across 2.70 Å (Ca–Cu, the film's atom first); contacts within 1.17 times their covalent radii and 0.7 Å of both atoms' shortest: Ca–Cu 10.3 per nm² at 2.70–3.43 Å, Ag–Cu 2.6 per nm² at 2.79 Å, Ag–Sn 5.1 per nm² at 2.88–3.27 Å, Ca–Sn 2.6 per nm² at 3.27–3.30 Å", "structure": {"cell_A": [[4.757, 0.0, 0.0], [0.0, 16.378, 0.0], [0.0, 0.0, 40.96]], "symbols": "Cu Cu Cu Sn Cu Cu Cu Sn Cu Cu Cu Sn Cu Cu Cu Sn Cu Cu Cu Sn Cu Cu Cu Sn Cu Cu Cu Sn Cu Cu Cu Sn Cu Cu Cu Sn Cu Cu Cu Sn Cu Cu Cu Sn Cu Cu Cu Sn Cu Cu Cu Sn Cu Cu Cu Sn Cu Cu Cu Sn Cu Cu Cu Sn Cu Cu Cu Sn Cu Cu Cu Sn Ca Ag Ag Ca Ca Ag Ag Ca Ca Ag Ag Ca Ca Ag Ag Ca Ca Ag Ag Ca Ca Ag Ag Ca Ca Ag Ag Ca Ca Ag Ag Ca Ca Ag Ag Ca Ca Ag Ag Ca Ca Ag Ag Ca Ca Ag Ag Ca", "substrate_atoms": 72, "positions_from_the_learned_potential_A": [[3.82, 0.0, 7.15], [1.63, 1.41, 7.15], [1.63, 4.05, 7.15], [3.99, 2.73, 6.81], [0.87, 2.73, 9.22], [3.15, 1.42, 9.2], [3.16, 4.04, 9.2], [0.78, 0.0, 9.21], [3.8, 16.38, 11.32], [1.64, 1.39, 11.33], [1.64, 4.07, 11.33], [4.01, 2.73, 11.37], [0.98, 2.74, 13.47], [3.11, 1.34, 13.46], [3.11, 4.16, 13.48], [0.76, 16.38, 13.42], [3.89, 16.37, 15.51], [1.56, 1.34, 15.58], [1.62, 4.12, 15.68], [4.02, 2.77, 15.53], [0.84, 2.68, 17.88], [3.11, 1.32, 17.46], [3.14, 3.88, 17.77], [0.74, 16.34, 18.05], [3.82, 5.46, 7.15], [1.63, 6.87, 7.15], [1.63, 9.51, 7.15], [3.99, 8.19, 6.81], [0.87, 8.19, 9.22], [3.15, 6.88, 9.2], [3.16, 9.5, 9.2], [0.78, 5.46, 9.21], [3.8, 5.46, 11.32], [1.64, 6.85, 11.33], [1.64, 9.53, 11.33], [4.01, 8.19, 11.37], [0.99, 8.18, 13.47], [3.1, 6.77, 13.48], [3.12, 9.58, 13.46], [0.74, 5.46, 13.49], [3.86, 5.46, 15.75], [1.63, 6.8, 15.68], [1.56, 9.58, 15.58], [4.03, 8.16, 15.53], [0.87, 8.25, 17.89], [3.15, 7.04, 17.76], [3.12, 9.6, 17.46], [0.79, 5.47, 17.98], [3.82, 10.92, 7.15], [1.63, 12.33, 7.15], [1.63, 14.97, 7.15], [3.99, 13.65, 6.81], [0.87, 13.65, 9.22], [3.15, 12.34, 9.2], [3.16, 14.96, 9.2], [0.78, 10.92, 9.21], [3.8, 10.92, 11.32], [1.64, 12.31, 11.33], [1.64, 14.99, 11.33], [4.01, 13.65, 11.37], [0.96, 13.65, 13.5], [3.11, 12.27, 13.46], [3.11, 15.03, 13.46], [0.76, 10.92, 13.42], [3.89, 10.93, 15.51], [1.58, 12.23, 15.61], [1.58, 15.07, 15.61], [3.97, 13.65, 15.59], [0.95, 13.65, 17.76], [3.11, 12.2, 17.6], [3.11, 15.11, 17.6], [0.75, 10.96, 18.05], [0.86, 1.37, 34.15], [3.24, 15.7, 33.41], [0.86, 15.7, 31.83], [3.23, 1.37, 31.08], [0.85, 15.7, 28.7], [3.23, 1.37, 27.93], [0.85, 13.66, 26.34], [3.23, 15.7, 25.57], [0.85, 1.42, 23.15], [3.24, 15.7, 22.48], [0.87, 15.67, 20.86], [3.26, 13.65, 20.1], [0.86, 5.46, 34.15], [3.24, 3.41, 33.41], [0.86, 3.42, 31.83], [3.23, 5.46, 31.08], [0.85, 3.41, 28.7], [3.23, 5.46, 27.93], [0.85, 1.37, 26.34], [3.23, 3.42, 25.57], [0.84, 5.46, 23.15], [3.22, 3.42, 22.46], [0.83, 3.47, 20.52], [3.21, 1.39, 20.16], [0.86, 9.56, 34.15], [3.24, 7.51, 33.41], [0.86, 7.51, 31.83], [3.23, 9.56, 31.08], [0.85, 7.51, 28.7], [3.23, 9.56, 27.93], [0.85, 5.47, 26.34], [3.23, 7.51, 25.57], [0.85, 9.51, 23.15], [3.23, 7.52, 22.47], [0.83, 7.48, 20.55], [3.19, 5.47, 20.23], [0.86, 13.65, 34.15], [3.24, 11.6, 33.41], [0.86, 11.61, 31.83], [3.23, 13.65, 31.08], [0.85, 11.6, 28.7], [3.23, 13.65, 27.93], [0.85, 9.56, 26.34], [3.23, 11.61, 25.57], [0.86, 13.66, 23.23], [3.24, 11.62, 22.48], [0.87, 11.64, 20.86], [3.21, 9.53, 20.16]], "relaxed_positions_A": [[3.82, 0.0, 7.15], [1.63, 1.41, 7.15], [1.63, 4.05, 7.15], [3.99, 2.73, 6.81], [0.87, 2.73, 9.22], [3.15, 1.42, 9.2], [3.16, 4.04, 9.2], [0.78, 0.0, 9.21], [3.8, 16.38, 11.32], [1.64, 1.39, 11.33], [1.64, 4.07, 11.33], [4.01, 2.73, 11.37], [0.99, 2.74, 13.47], [3.11, 1.35, 13.47], [3.11, 4.15, 13.49], [0.75, 16.38, 13.43], [3.88, 16.37, 15.53], [1.57, 1.34, 15.6], [1.63, 4.12, 15.69], [4.03, 2.77, 15.55], [0.85, 2.67, 17.9], [3.12, 1.31, 17.49], [3.15, 3.88, 17.79], [0.76, 16.34, 18.1], [3.82, 5.46, 7.15], [1.63, 6.87, 7.15], [1.63, 9.51, 7.15], [3.99, 8.19, 6.81], [0.87, 8.19, 9.22], [3.15, 6.88, 9.2], [3.16, 9.5, 9.2], [0.78, 5.46, 9.21], [3.8, 5.46, 11.32], [1.64, 6.85, 11.33], [1.64, 9.53, 11.33], [4.01, 8.19, 11.37], [0.99, 8.18, 13.47], [3.11, 6.77, 13.49], [3.11, 9.57, 13.47], [0.73, 5.46, 13.49], [3.85, 5.46, 15.74], [1.63, 6.8, 15.69], [1.57, 9.58, 15.6], [4.04, 8.16, 15.55], [0.86, 8.25, 17.9], [3.15, 7.04, 17.78], [3.12, 9.61, 17.49], [0.8, 5.46, 18.0], [3.82, 10.92, 7.15], [1.63, 12.33, 7.15], [1.63, 14.97, 7.15], [3.99, 13.65, 6.81], [0.87, 13.65, 9.22], [3.15, 12.34, 9.2], [3.16, 14.96, 9.2], [0.78, 10.92, 9.21], [3.8, 10.92, 11.32], [1.64, 12.31, 11.33], [1.64, 14.99, 11.33], [4.01, 13.65, 11.37], [0.96, 13.65, 13.5], [3.11, 12.27, 13.47], [3.11, 15.03, 13.47], [0.75, 10.92, 13.43], [3.88, 10.93, 15.53], [1.59, 12.22, 15.63], [1.59, 15.08, 15.63], [3.99, 13.65, 15.6], [0.95, 13.65, 17.74], [3.13, 12.2, 17.62], [3.13, 15.1, 17.62], [0.76, 10.96, 18.1], [0.84, 1.37, 34.23], [3.22, 15.7, 33.49], [0.84, 15.71, 31.91], [3.22, 1.37, 31.16], [0.83, 15.7, 28.78], [3.21, 1.37, 28.02], [0.84, 13.66, 26.42], [3.21, 15.7, 25.65], [0.84, 1.43, 23.2], [3.23, 15.7, 22.52], [0.85, 15.7, 20.91], [3.25, 13.66, 20.13], [0.84, 5.46, 34.23], [3.22, 3.42, 33.49], [0.84, 3.42, 31.91], [3.22, 5.46, 31.16], [0.83, 3.42, 28.78], [3.21, 5.46, 28.02], [0.84, 1.37, 26.42], [3.21, 3.42, 25.65], [0.84, 5.47, 23.2], [3.22, 3.42, 22.49], [0.82, 3.48, 20.57], [3.2, 1.4, 20.18], [0.84, 9.56, 34.23], [3.22, 7.51, 33.49], [0.84, 7.52, 31.91], [3.22, 9.56, 31.16], [0.83, 7.51, 28.78], [3.21, 9.56, 28.02], [0.84, 5.47, 26.42], [3.21, 7.51, 25.65], [0.84, 9.5, 23.21], [3.22, 7.51, 22.49], [0.82, 7.46, 20.58], [3.2, 5.47, 20.27], [0.84, 13.65, 34.23], [3.22, 11.61, 33.49], [0.84, 11.61, 31.91], [3.22, 13.65, 31.16], [0.83, 11.61, 28.78], [3.21, 13.65, 28.02], [0.84, 9.56, 26.42], [3.21, 11.61, 25.65], [0.85, 13.66, 23.27], [3.23, 11.61, 22.52], [0.85, 11.62, 20.9], [3.2, 9.53, 20.19]], "largest_force_eV_per_A": 0.024}, "run_times": ["structure search with the learned potential PET-MAD and D3 (120 atoms): 171 s on 16 vCPUs (AMD EPYC).", "r²SCAN+rVV10 relaxation of a slab in our DFT code, 3 runs (48 to 120 atoms): 65 to 725 s each on 16 vCPUs (Intel Xeon).", "r²SCAN+rVV10 single point of a slab in our DFT code, 3 runs (48 to 120 atoms): 57 to 642 s each on 16 vCPUs (Intel Xeon)."]}